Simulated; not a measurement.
{"formula": "C7H9N3O4", "space_group": "P-1", "property": "effective masses", "method": {"name": "r²SCAN+rVV10 without spin–orbit coupling or phonons, as the bare bands' conductivity masses, averaged over each edge's carriers at 300 K", "program": "The DFT code and BoltzTraP2 26.3.1"}, "notes": ["A carrier's mass is the harmonic mean over directions.", "The distance to the next band is the least at one k-point, among the states within 0.1 eV of the edge.", "Values are capped at 50 mₑ. A heavier mass is only rough, and the interpolation's noise can make it far too light.", "Coordinates of k are in the reciprocal axes of the conventional cell.", "The remaining notes are on the crystal's structure and ground state.", "In a crystal of molecules, the gap in r²SCAN+rVV10 was typically 35 to 45% narrower than by G₀W₀ in our tests."], "values": {"electron_mass_mₑ": 5.3, "electron_masses_by_direction_mₑ": {"at 3° from b": 2.2, "at 6° from a": 11, "at 3° from the normal to the ab plane": 43}, "electron_density_of_states_mass_mₑ": 5.3, "effective_density_of_conduction_states_at_300_K_per_cm3": 3.1e+20, "conduction_bottom_at": "zone-boundary point k = (0.5, 0, −0.5)", "distance_to_the_next_conduction_band_eV": 0.12, "hole_mass_mₑ": 5.2, "hole_masses_by_direction_mₑ": {"along a": 1.8, "at 4° from c": "over 50", "at 2° from the normal to the ac plane": "over 50"}, "hole_density_of_states_mass_mₑ": 6.4, "effective_density_of_valence_states_at_300_K_per_cm3": 4.1e+20, "valence_top_at": "zone-boundary point k = (0, 0.5, −0.5)", "distance_to_the_next_valence_band_eV": 0.04}, "structure": {"cell": {"a": 3.55, "b": 10.038, "c": 11.602, "alpha": 98.87, "beta": 93.16, "gamma": 98.3}, "sites": [["C", "2i", 0.0061, 0.236, 0.4605], ["C", "2i", 0.089, 0.9269, 0.716], ["C", "2i", 0.1118, 0.1697, 0.2249], ["C", "2i", 0.1395, 0.8948, 0.5991], ["C", "2i", 0.1969, 0.3345, 0.4024], ["C", "2i", 0.2504, 0.3019, 0.2856], ["C", "2i", 0.3399, 0.6893, 0.0636], ["H", "2i", 0.2064, 0.0266, 0.7645], ["H", "2i", 0.1847, 0.8253, 0.1953], ["H", "2i", 0.1622, 0.5987, 0.2024], ["H", "2i", 0.2913, 0.9698, 0.5541], ["H", "2i", 0.3235, 0.2095, 0.0812], ["H", "2i", 0.2972, 0.4363, 0.4489], ["H", "2i", 0.241, 0.8848, 0.063], ["H", "2i", 0.3577, 0.4958, 0.0917], ["H", "2i", 0.4066, 0.3766, 0.241], ["O", "2i", 0.0989, 0.3834, 0.636], ["O", "2i", 0.1658, 0.1313, 0.1132], ["O", "2i", 0.2413, 0.8158, 0.3703], ["O", "2i", 0.4589, 0.6707, 0.9627], ["N", "2i", 0.0473, 0.73, 0.4183], ["N", "2i", 0.2745, 0.8136, 0.1137], ["N", "2i", 0.2842, 0.5874, 0.1254]], "relaxed_in": "r²SCAN+rVV10", "starting_structure": "a measured one from the Crystallography Open Database"}, "ground_state": {"method": "r²SCAN+rVV10", "program": "dft", "energy_above_hull_meV_per_atom": 275, "magnetic_order": "none"}, "notes_on_the_results": {"notes": ["Holes, whose edge lies at the zone-boundary point k = (0, 0.5, −0.5): 1.81 mₑ along a, 59 at 4° from c and 340 at 2° from the normal to the ac plane, with a harmonic mean of 5.25. Their density-of-states mass, with all bands and valleys, is 6.43 mₑ. At the edge's own wavevector, the next band lies 0.08 eV lower. Among the states within 0.1 eV of the edge, that vertical distance falls to about 0.04 eV.", "The remaining notes are on the crystal's structure and ground state.", "Its volume ends 9% smaller than in the measured structure from which it began. The calculation leaves out thermal and zero-point expansion."], "on_the_method": {"known_error": "We have no test on crystals of molecules or on bands as narrow as its electrons' and holes', whose masses depend strongly on the functional, and whose real carriers often hop as small polarons."}}, "run_times": {"this_property": ["r²SCAN+rVV10 single point with band energies, 5 runs (46 atoms, 24 k-points): from 12 s (bands at 74 k-points) to 42 s (bands at 320 k-points) on 16 vCPUs (AMD EPYC), summing to 2.4 min.", "BoltzTraP2, band interpolation and Boltzmann transport (46 atoms, 5 bands, 581 irreducible k-points): 6 s on 4 vCPUs (AMD EPYC).", "Together these used 39 vCPU-minutes."]}}